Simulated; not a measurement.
{"formula": "GaAl4Sb5", "space_group": "Imm2", "property": "point defect", "of": {"defect": "interstitial Al"}, "method": {"name": "HSE06 supercell at one k-point, with the atoms held where r²SCAN+rVV10 left them after a search in PBEsol, and corrected for its size", "program": "VASP 6.6.1, with our DFT code for the band gap and the permittivities, and pydefect 0.10.1 for the correction", "known_error": "This sort of defect wasn't checked systematically, but donors' levels deeper than 0.1 eV were 0.3 eV from measured ones on average, and anion vacancies' 0.5 eV."}, "notes": ["Charges from +3 to +1 were calculated, in a supercell of 50 atoms whose images lie 10.7 Å apart. There, at one mean-value k-point, away from Γ, VASP relaxed eight defect structures with PBEsol, and then, with r²SCAN+rVV10, the best at each charge that the defect held. A relaxation stops, often at its first step in the second functional, once it is predicted to gain under 4 meV more in the first or 8 meV in the second, and that gain is counted. One that runs out of steps may have up to 50 meV left. The size correction (after Kumagai and Oba) uses a static permittivity of 12.2 to 12.3 by axis.", "Only its likeliest places were calculated, so a lower one may have been missed. Only the nearest neighbours are listed, so longer bonds may be left out.", "A shallow level's depth isn't the hybrid's own, since the model takes its mass and permittivity from the study in r²SCAN.", "The remaining notes are on the crystal's structure and ground state.", "The gap in r²SCAN+rVV10 is typically 20 to 30% too narrow, by our tests.", "With spin–orbit coupling a gap in r²SCAN+rVV10 is usually too narrow, so it needn't be nearer the real one than the gap without."], "caution": "Some of these results are doubtful; see the notes after them.", "values": {"host_band_gap_eV": 1.6, "stable_charges": [1, 0], "further_charges_may_be_stable": true, "transition_levels": [{"charges": "+1/0", "above_valence_band_eV": 1.58, "below_conduction_band_eV": 0.02, "kind": "shallow donor"}]}, "structure": {"cell": {"a": 4.35, "b": 21.729, "c": 6.142}, "sites": [["Ga", "2a", 0, 0, 0], ["Al", "4d", 0, 0.1996, 0.0005], ["Al", "4d", 0, 0.4004, 0.0001], ["Sb", "2b", 0, 0.5, 0.7476], ["Sb", "4d", 0, 0.0994, 0.7503], ["Sb", "4d", 0, 0.2999, 0.7506]], "relaxed_in": "r²SCAN+rVV10", "starting_structure": "a calculated one from the Materials Project"}, "ground_state": {"method": "r²SCAN+rVV10", "program": "our DFT code", "energy_above_hull_meV_per_atom": 1, "magnetic_order": "none"}, "notes_on_the_results": {"notes": ["VASP then ran HSE06 on two of the defect's structures and on the perfect cell, with the atoms held. Those are the states that were stable in r²SCAN or might become so, and the hybrid hasn't tested any other charge. The valence-band top is the perfect cell's highest level, moved by r²SCAN's step from its k-point to the true top, and the gap of 1.6 eV is HSE06's by our DFT code. These values leave out spin–orbit coupling, which narrows the ground state's gap by 0.22 eV.", "As the Fermi level rises through the gap, the defect's charge goes from +1 to 0. (+1/0) is shallow: no supercell had that charge, and a hydrogen-like model with a calculated band mass of 0.19 free-electron masses binds it by roughly 0.018 eV. No negative state was found to be stable in the gap.", "Counting from the valence-band top, the study from r²SCAN+rVV10's energies, in the same gap, has (+1/0) shallow, about 0.018 eV from the conduction-band bottom by a hydrogen-like model.", "At a charge of +1, it has 4 Al at 2.79 Å and 6 Sb at 3.09 Å.", "No run was made at a charge of 0, so a deeper state there isn't ruled out. No run was made at a negative charge, since the search stops where PBEsol shows no level of the defect's own for more electrons, so such a state isn't ruled out."]}, "run_times": {"this_property": ["Our DFT code, r²SCAN single point, 2 runs (10 atoms): 7 s (36 k-points) and 18 s (200 k-points) on 4 vCPUs (Intel Xeon).", "Our DFT code, r²SCAN single point with band energies, 4 runs (10 atoms): from 9 s (36 k-points, bands at 10 k-points) to 20 s (36 k-points, bands at 62 k-points) on 4 vCPUs, summing to 60 s.", "Our DFT code, HSE06 single point with band energies (10 atoms, 64 k-points, bands at 3 k-points): 2.0 min on 16 vCPUs (AMD EPYC).", "Our DFT code, r²SCAN DFPT Γ-point phonons, permittivity and Born charges with their ground state (10 atoms, 64 k-points, 432-point k-mesh for the density and further k-points of its own for the field's response): 2.0 min on 16 vCPUs (AMD EPYC).", "pydefect, finite-size charge corrections, 13 runs: 2 to 3 s each on 4 vCPUs, summing to 28 s.", "Its runs, timed or not, include those on the perfect crystal, and the semilocal search for the defect's structures."]}}